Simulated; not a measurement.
{"formula": "Cr2Ru3Ir3", "space_group": "Pm", "property": "magnetocrystalline anisotropy and orbital moments", "method": {"name": "r²SCAN with spin–orbit coupling, in the projected form, by second variation, summed by tetrahedra, without the spins' canting", "program": "dft", "known_error": "On 20 ferromagnetic metals in our tests, given their measured structures and orders, it had the measured easy direction for 16 and the anisotropy constant within a factor of two for 10, but another order can reverse its sign. r²SCAN has no unique form for spins that can tilt. On 60 random magnets with small cells, in the DFT code but with smearing, older PAW data and coarser k-meshes, the spin–orbit part in its multicollinear form, which we trust less, differed from the projected form's by a median of 21%, and had the other sign for 6."}, "notes": ["With so heavy an element, second variation can be a third off a self-consistent result.", "The anisotropy is for 0 K, and includes the dipolar energy. We haven't tested the orbital moments against measurements.", "An element's sites are numbered as they come in the structure.", "The remaining notes are on the crystal's structure and ground state.", "r²SCAN puts the magnetic metals Cr, Fe and Co too low in energy beside many of their compounds, so one that has been made can seem unstable, most of all where that element is among its competing phases.", "The magnetic orders were compared without spin–orbit coupling, which is strong on Ru, and can change which is lowest.", "r²SCAN can give a metal moments that are too large, or that the real one lacks, and can choose the wrong order."], "values": {"anisotropy_constant_MJ_per_m3": 0.53, "anisotropy_energy_meV_per_magnetic_atom": 0.18, "easy_axis": "b", "hard_axis": "[1 0 −0.64]", "direction_is_clear_of_the_k_point_error": true, "spin_magnetisation_T": 0.18, "orbital_moments_μB": {"spins along b": {"Cr1": 0.019, "Cr2": 0.027, "Ru1": 0.051, "Ru2": 0.063, "Ru3": 0.061, "Ir1": 0.057, "Ir2": 0.066, "Ir3": 0.058}, "spins along [0.86 0 1]": {"Cr1": 0.041, "Cr2": 0.036, "Ru1": 0.053, "Ru2": 0.066, "Ru3": 0.048, "Ir1": 0.063, "Ir2": 0.07, "Ir3": 0.057}}}, "structure": {"cell": {"a": 5.412, "b": 4.295, "c": 5.41, "beta": 120.13}, "sites": [["Cr", "1a", 0, 0, 0], ["Cr", "1b", 0.3333, 0.5, 0.6655], ["Ru", "1a", 0.0015, 0, 0.5026], ["Ru", "1a", 0.4972, 0, 0.9965], ["Ru", "1b", 0.8355, 0.5, 0.6675], ["Ir", "1a", 0.4995, 0, 0.5017], ["Ir", "1b", 0.3303, 0.5, 0.1619], ["Ir", "1b", 0.8331, 0.5, 0.1633]], "relaxed_in": "r²SCAN", "starting_structure": "a calculated one from the Open Quantum Materials Database"}, "ground_state": {"method": "r²SCAN", "program": "dft", "energy_above_hull_meV_per_atom": 17, "magnetic_order": "ferrimagnetic"}, "notes_on_the_results": {"notes": ["Spin–orbit coupling is added to the collinear state by second variation. In r²SCAN the spin moments within atomic spheres are Cr1 2.35, Cr2 2.32, Ru1 −0.70, Ru2 −0.75, Ru3 −0.73, Ir1 −0.33, Ir2 −0.36, Ir3 −0.32 μB. The magnetic atoms are taken to be those of Cr1 and Cr2.", "The easiest direction is b. Spins along [0.86 0 1] cost 0.179 meV per magnetic atom more, and along [1 0 −0.64], the hardest, 1.084. The barrier between the first two is K = 0.53 MJ/m³, to within about 0.25 from the k-points and how they are summed.", "In meV per magnetic atom, the energy along [0.86 0 1] less that along b is made of +0.163 from spin–orbit coupling in second variation with smearing, +0.019 from removing the smearing and −0.003 from the dipolar fields between the atoms (without a sample's shape). Half the change in each element's spin–orbit energy is Cr +0.118, Ru +0.293, Ir −0.203. That splits what two elements cause together equally between them, and would add up to the first part if second order were exact.", "Orbital moments are means over a site's atoms, projected on orthogonalised (Löwdin) atomic orbitals, in second variation, and positive where parallel to the atom's spin.", "The anisotropy field 2|K|/M would be 7.5 T and the hardness 4.59, but no field, magnetic hardness or energy product is given as a value where μ₀M is under 0.2 T.", "The dipolar part is summed over the spin density of the run without spin–orbit coupling. It leaves out each atom's field on itself, taking an atom to be all the points that lie nearest to it.", "In its projected form, r²SCAN sees the spin density only along the direction that is being tested, so a tilt of the spins away from that direction has no exchange field. Symmetry lets the spins cant when they lie along some of these directions. The projected form leaves out the energy of that canting, which can exceed the whole anisotropy, and reverse its sign.", "The finest k-mesh has 11,907 points. The directions' energies are summed on it by tetrahedra, which have no smearing but converge more slowly with the k-mesh. The density, the spin and orbital moments and the elements' shares have a Gaussian smearing of 0.1 eV. The PAW data and the cutoff, of 627 eV, are the defaults of the DFT code."]}, "run_times": {"this_property": ["r²SCAN single point (8 atoms, 441 k-points, spin-polarised): 51 s on 8 vCPUs (Intel Xeon).", "NumPy and SciPy, dipolar sum over the spin density: 3 s on 8 vCPUs (Intel Xeon).", "r²SCAN single point with force-theorem magnetic anisotropy, continued from the converged state, 2 runs (8 atoms, 441 k-points, spin-polarised): 6.6 min (3,528-point k-mesh for the non-self-consistent bands) and 36 min (11,907-point k-mesh for the non-self-consistent bands) on 8 vCPUs (Intel Xeon).", "Together these used 5.8 vCPU-hours."]}}